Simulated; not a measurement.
{"film": "amorphous GeS₂", "guest": "Ir", "method": "Plane-wave PAW DFT in our DFT code, at Γ, in fixed periodic cells with one added atom of the guest. Many starts were proposed by a learned potential, and r²SCAN found every structure here, with a cutoff of 330 eV, coarse grids and a held total spin. Energies are single points at those structures, with a free spin and the program's search for lower electronic states, in r²SCAN, r²SCAN+rVV10 and PBEsol at 570 eV, and in HSE06 and DD-PBE0 at 510 eV. (The cutoffs are smooth, and the program's warnings quote their upper ends, 10% higher.) Another method may prefer another site, spin or path than r²SCAN's. DD-PBE0 is PBE0 with 1/ε∞ of exact exchange, here 0.23. A full shell with a wide gap was tested for a magnetic state only in r²SCAN. There is no spin–orbit coupling, and no thermal or zero-point term. A cell's highest filled and lowest empty Kohn–Sham levels are given where they lie at the guest, shifted for its images, which can put them outside the gap.", "cells": "The film is modelled by 6 periodic cells, with no surface, which were chosen from 10 for a low energy and a wide gap. First a learned NEP potential quenched them from the melt at a median rate of about 0.5 K/ps under 0.3 GPa, and the learned PET-MAD-S 1.6 annealed those. r²SCAN, in an earlier build of our DFT code, then aged each by keeping whichever of over 100 local disturbances lowered it, and r²SCAN+rVV10 relaxed it to zero stress. This record uses 2 of them. ", "check_against_measurements": "We found no measured energy of solution or charge level to check these against. In As₂Se₃, cells with Cu, Ag or Au are stablest at −1 at mid-gap, while tracers of all three drift as about +1 in the real glass. In HSE06, +1 lies under 0.1 eV higher (4% of the gap or less). The guest's Bader charge is nearly the same at both, so the glass holds the two further electrons. Ten ions' bonds in silica, two silicate glasses and As₂Se₃ were a mean of 3.7% from those in X-ray absorption, and mostly too long, which missed our mark of 3%. The measured ions have compensating charges nearby, which these lack, and six are in a glass of another composition.", "known_errors": "Cells scatter by a median 0.14 eV, and in 10 trials another seed's first search moved the stablest energy by a mean of 0.15 eV (each about 6% of a typical one), and at worst by 0.65 eV. In cells four times as large, 9 energies at charge +1 moved by a mean of 0.02 eV (about 1%), 16 at +2 by 0.10 eV (2%), and 10 at higher charges by 0.25 eV (5%), and at worst by 0.53 eV. About a tenth of charged sites have a potential that is centred away from the guest, and can be further off. VASP's r²SCAN, at the same structures, differed from 21 energies of solution by a mean of 0.04 eV (1.5%). A search twice as hard found a site over 0.1 eV lower for 16 of 81 charges, and ended that much higher for 3. Real films have rarer and deeper sites, and other defects, than a few small cells do, and their density may differ.", "film_alone": {"atoms_in_a_cell": {"Ge": 34, "S": 68}, "density_g_per_cm3": 2.77, "r²SCAN_permittivity_at_Γ_as_a_median_of_three_cells": {"static": 6.29, "optical": 4.33}, "flaws_summed_over_these_cells": {"Ge with 2 bonds": 3, "Ge with 3 bonds": 2}}, "definitions": "An energy of solution is that of moving one atom from its own crystal (fcc Ir, relaxed in each semilocal method on a dense mesh), or from the vacuum, to the lowest site found in a cell. Any electrons go to or from the middle of that method's gap. A real contact sets another Fermi level, and each eV higher adds the charge × 1 eV, so a negative energy needn't mean that the metal dissolves. A charge is the whole cell's, and needn't be the guest's oxidation state. Its images are corrected by Kumagai and Oba's scheme. Charges from −1 to +3 were tried. A learned potential relaxed over 100 starts in a cell, in its voids and its bonds, and at each charge r²SCAN relaxed the lowest few and some others. The guest replaces no atom, so a slow reaction with the film could end lower. A charge has values only if r²SCAN leaves no loose electron, hole or spin in the film in at least half of the cells, though the film's own bonds may take up or give a pair of electrons. A level under 0 or over the gap lies in a band. Two of the film's atoms count as bonded up to 0.33 Å over their covalent radii's sum, unless both are Si, Ge, B or P and they share two or more N, O or C neighbours. A bond is listed as broken or made only if their distance also changes by over 0.5 Å, and a metal's contacts with metals, Si or Ge aren't listed.", "stablest_charge_at_mid-gap": {"r²SCAN": "−1", "r²SCAN+rVV10": "−1", "PBEsol": "−1", "HSE06": "−1", "DD-PBE0": "−1"}, "its_mean_energy_of_solution_eV": {"from_its_crystal": {"r²SCAN": -0.32, "r²SCAN+rVV10": -0.26, "PBEsol": -0.43}, "from_the_free_atom": {"r²SCAN": -7.42, "r²SCAN+rVV10": -7.84, "PBEsol": -8.8, "HSE06": -6.83, "DD-PBE0": -6.85}}, "references'_moments_μB": {"the_free_atom": 3.0}, "methods_agree_on": {"the_stablest_charge": true, "the_sign_from_its_crystal": true, "the_sign_from_the_free_atom": true}, "by_charge": {"−1": {"mean_from_its_crystal_eV": {"r²SCAN": -0.32, "r²SCAN+rVV10": -0.26, "PBEsol": -0.43}, "mean_from_the_free_atom_eV": {"r²SCAN": -7.42, "r²SCAN+rVV10": -7.84, "PBEsol": -8.8, "HSE06": -6.83, "DD-PBE0": -6.85}, "r²SCAN_lowest_sites": {"cell 1": {"from_its_crystal_eV": -0.37, "charge_correction_in_that_eV": 0.16, "film's_bonds_changed": {"broken": {"Ge–S": 3}, "made": {"Ge–S": 3}}, "neighbours_Å": "S 2.37, Ge 2.39, S 2.44, Ge 2.46, S 2.47, S 2.50", "guest's_Bader_charge_e": 0.1, "cell's_moment_μB": 0, "atoms_within_3.6_Å_of_the_guest_xyz": "S -0.90 -1.97 0.96; Ge 2.07 -1.14 -0.35; S 0.87 1.69 -1.54; Ge 1.10 0.97 1.98; S -1.10 -0.86 -2.04; S -1.78 1.55 0.83; Ge -1.77 -2.84 -1.00"}, "cell 2": {"from_its_crystal_eV": -0.26, "charge_correction_in_that_eV": 0.19, "film's_bonds_changed": {"broken": {"Ge–S": 3}, "made": {"Ge–S": 2}}, "neighbours_Å": "S 2.26, Ge 2.31, Ge 2.37, S 2.37, S 2.49", "guest's_Bader_charge_e": -0.04, "cell's_moment_μB": 0, "highest_filled_level": {"share_on_the_guest": 0.31}, "atoms_within_3.6_Å_of_the_guest_xyz": "S -1.71 -1.33 -0.65; Ge 2.10 -0.87 -0.41; Ge -0.37 1.05 -2.10; S 1.22 1.79 0.98; S -0.47 -0.77 2.32; Ge -2.47 -1.61 1.40"}}}, "0": {"mean_from_its_crystal_eV": {"r²SCAN": -0.09, "r²SCAN+rVV10": -0.02, "PBEsol": -0.17}, "mean_from_the_free_atom_eV": {"r²SCAN": -7.19, "r²SCAN+rVV10": -7.6, "PBEsol": -8.54, "HSE06": -6.63, "DD-PBE0": -6.64}, "r²SCAN_lowest_sites": {"cell 1": {"from_its_crystal_eV": -0.11, "film's_bonds_changed": {"broken": {"Ge–S": 4}, "made": {"Ge–S": 4}}, "neighbours_Å": "S 2.33, Ge 2.39, S 2.40, S 2.47, Ge 2.47, S 2.48", "guest's_Bader_charge_e": 0.13, "cell's_moment_μB": 1.0, "guest's_Hirshfeld_moment_μB": 0.08, "highest_filled_level": {"share_on_the_guest": 0.09}, "lowest_empty_level": {"share_on_the_guest": 0.07}, "atoms_within_3.6_Å_of_the_guest_xyz": "S -0.80 -1.80 1.24; Ge 2.08 -1.12 -0.32; S 0.81 1.54 -1.65; S -1.19 -0.98 -1.93; Ge 1.16 1.14 1.86; S -1.87 1.45 0.73"}, "cell 2": {"from_its_crystal_eV": -0.07, "film's_bonds_changed": {"broken": {"Ge–S": 2}, "made": {"Ge–S": 1}}, "neighbours_Å": "S 2.29, Ge 2.37, S 2.38, Ge 2.43, Ge 2.47, S 2.50", "guest's_Bader_charge_e": -0.07, "cell's_moment_μB": 1.0, "guest's_Hirshfeld_moment_μB": 0.31, "lowest_empty_level": {"share_on_the_guest": 0.27}, "atoms_within_3.6_Å_of_the_guest_xyz": "S 0.45 -1.30 1.83; Ge 0.19 -1.49 -1.83; S -0.44 1.91 1.34; Ge -1.73 -1.28 1.14; Ge 2.35 0.70 -0.23; S -0.46 0.66 -2.37"}}}, "+1": {"mean_from_its_crystal_eV": {"r²SCAN": 0.46, "r²SCAN+rVV10": 0.53, "PBEsol": 0.23}, "mean_from_the_free_atom_eV": {"r²SCAN": -6.64, "r²SCAN+rVV10": -7.05, "PBEsol": -8.14, "HSE06": -6.22, "DD-PBE0": -6.23}, "r²SCAN_lowest_sites": {"cell 1": {"from_its_crystal_eV": 0.08, "charge_correction_in_that_eV": 0.22, "film's_bonds_changed": {"broken": {"Ge–S": 4}, "made": {"Ge–S": 4}}, "neighbours_Å": "S 2.38, Ge 2.39, S 2.40, S 2.48, S 2.49, Ge 2.50", "guest's_Bader_charge_e": 0.12, "cell's_moment_μB": 0, "atoms_within_3.6_Å_of_the_guest_xyz": "S 0.86 1.59 -1.55; Ge 2.10 -1.09 -0.31; S -0.89 -2.00 0.97; S -1.08 -0.86 -2.05; S -1.83 1.46 0.84; Ge 1.16 1.06 1.95; Ge -1.75 -2.79 -1.03"}, "cell 2": {"from_its_crystal_eV": 0.85, "charge_correction_in_that_eV": 0.11, "film's_bonds_changed": {"broken": {"Ge–S": 2}, "made": {"Ge–S": 2}}, "neighbours_Å": "S 2.30, Ge 2.34, Ge 2.38, S 2.40, S 2.54", "guest's_Bader_charge_e": -0.03, "cell's_moment_μB": 0, "lowest_empty_level": {"share_on_the_guest": 0.25}, "atoms_within_3.6_Å_of_the_guest_xyz": "S 2.26 0.30 -0.31; Ge 0.26 0.66 2.23; Ge 0.49 -2.03 1.14; S -2.29 -0.45 0.57; S -0.03 1.51 -2.04; Ge 2.02 2.24 -1.25"}}}, "+3": {"mean_from_its_crystal_eV": {"r²SCAN": 3.18, "r²SCAN+rVV10": 3.24, "PBEsol": 2.54}, "mean_from_the_free_atom_eV": {"r²SCAN": -3.92, "r²SCAN+rVV10": -4.33, "PBEsol": -5.83, "HSE06": -3.47, "DD-PBE0": -3.48}, "r²SCAN_lowest_sites": {"cell 1": {"from_its_crystal_eV": 2.79, "charge_correction_in_that_eV": 1.61, "film's_bonds_changed": {"broken": {"Ge–S": 3}, "made": {"Ge–S": 4}}, "neighbours_Å": "Ge 2.38, S 2.38, S 2.42, S 2.47, S 2.48, Ge 2.48", "guest's_Bader_charge_e": 0.13, "cell's_moment_μB": 0, "atoms_within_3.6_Å_of_the_guest_xyz": "Ge 2.18 -0.84 -0.45; S -0.67 -2.05 1.01; S 0.38 1.77 -1.60; S -1.01 -0.97 -2.03; S -1.83 1.41 0.87; Ge 1.14 0.97 1.98; Ge -1.57 -2.90 -0.96; Ge 2.29 2.44 -0.86"}, "cell 2": {"from_its_crystal_eV": 3.58, "charge_correction_in_that_eV": 1.61, "film's_bonds_changed": {"broken": {"Ge–S": 2}, "made": {"Ge–S": 3}}, "neighbours_Å": "Ge 2.37, S 2.37, S 2.38, S 2.39, S 2.52, S 2.64", "guest's_Bader_charge_e": 0.36, "cell's_moment_μB": 0, "atoms_within_3.6_Å_of_the_guest_xyz": "Ge 1.75 0.26 1.57; S 1.55 -0.52 -1.72; S 1.07 2.11 0.21; S -1.46 0.77 1.73; S -0.30 -2.49 -0.18; S -2.07 0.57 -1.53; Ge -3.26 0.56 0.40; Ge -0.68 3.15 1.19"}}}}, "charges_with_no_value": {"+2": "In r²SCAN a hole lies in the film, or in a new bond between its anions, in most or all of the cells."}, "doubts": ["Some of these results are doubtful; see the notes after them."], "notes_on_the_results": {"doubts": ["No lower charge than the stablest was tried.", "At charge −1 in cell 1, the guest binds to or undoes a flaw of the cell's own (Ge with 2 bonds), which may hold some of the charge, and may be rarer in a real film.", "At charge −1 in cell 2, the guest binds to or undoes a flaw of the cell's own (Ge with 3 bonds), which may hold some of the charge, and may be rarer in a real film.", "At charge 0 in cell 1, the guest binds to or undoes a flaw of the cell's own (Ge with 2 bonds), which may hold some of the charge, and may be rarer in a real film.", "At charge 0 in cell 2, the guest binds to or undoes a flaw of the cell's own (Ge with 3 bonds), which may hold some of the charge, and may be rarer in a real film.", "At charge +1 in cell 1, the guest binds to or undoes a flaw of the cell's own (Ge with 2 bonds), which may hold some of the charge, and may be rarer in a real film.", "At charge +1 in cell 2, the guest binds to or undoes a flaw of the cell's own (Ge with 3 bonds), which may hold some of the charge, and may be rarer in a real film.", "At charge +1 in cell 2, the film ends 0.37 eV lower in r²SCAN once the guest is taken out again, and that gain isn't counted.", "At charge +3 in cell 1, in r²SCAN, r²SCAN+rVV10 and PBEsol, a hole lies in the film, or in a new bond between its anions.", "At charge +3 in cell 1, the guest binds to or undoes a flaw of the cell's own (Ge with 2 bonds), which may hold some of the charge, and may be rarer in a real film.", "At charge +3 in cell 2, the guest binds to or undoes a flaw of the cell's own (Ge with 3 bonds), which may hold some of the charge, and may be rarer in a real film."]}, "run_times": ["the guest's starting places, by geometry alone, 2 runs: 17 to 29 s each on 4 vCPUs (Intel Xeon).", "relaxations with a learned potential, and not DFT, 20 runs (103 atoms): 5 to 21 s each on one shared H100.", "relaxations at each charge, in r²SCAN at the searches' cutoff, in our DFT code, 2 runs (103 atoms): 252 to 264 s each on one H100.", "relaxations at each charge, in r²SCAN at the searches' cutoff, in our DFT code, 2 runs (103 atoms): 758 to 3,518 s each on 4 vCPUs (AMD EPYC 9755).", "single points in r²SCAN, then r²SCAN+rVV10, then PBEsol, with the search for lower states, in our DFT code, 10 runs (102 to 103 atoms): 80 to 586 s each on 8 vCPUs (AMD EPYC, AMD EPYC 9755).", "single points in HSE06, then DD-PBE0, with the search for lower states, in our DFT code, 2 runs (102 atoms): 15 to 22 s each on one H200.", "single points in HSE06, then DD-PBE0, with the search for lower states, in our DFT code, 8 runs (103 atoms): 36 to 43 s each on one H100.", "relaxations of the film with the guest taken out, in r²SCAN at the searches' cutoff, in our DFT code, 2 runs (102 atoms): 519 to 730 s each on 4 vCPUs (AMD EPYC 9755).", "single points in r²SCAN, with the search for lower states, in our DFT code, 2 runs (102 atoms): 389 to 466 s each on 8 vCPUs (AMD EPYC 9755).", "the free atom in r²SCAN, in our DFT code (1 atoms): 272 s on 8 vCPUs (AMD EPYC).", "the free atom in r²SCAN+rVV10, in our DFT code (1 atoms): 353 s on 8 vCPUs (AMD EPYC).", "the free atom in PBEsol, in our DFT code (1 atoms): 389 s on 8 vCPUs (AMD EPYC).", "the free atom in HSE06, in our DFT code (1 atoms): 138 s on 8 vCPUs (AMD EPYC).", "the free atom in DD-PBE0, in our DFT code (1 atoms): 111 s on 8 vCPUs (AMD EPYC).", "the guest's own crystal, relaxed in r²SCAN, in our DFT code (1 atoms): 13 s on 8 vCPUs (AMD EPYC).", "the guest's own crystal, relaxed in r²SCAN+rVV10, in our DFT code (1 atoms): 15 s on 8 vCPUs (AMD EPYC).", "the guest's own crystal, relaxed in PBEsol, in our DFT code (1 atoms): 10 s on 8 vCPUs (AMD EPYC)."]}